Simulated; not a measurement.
{"material": "amorphous Sb₆₀Te₄₀", "family": "selector and phase-change alloys", "design": {"base": "Te", "second": "Sb", "second_percent": 60, "third": null, "third_percent": 0, "fourth": null, "fourth_percent": 0}, "nominal_atomic_percent": {"Sb": 60.0, "Te": 40.0}, "method": "One cell of this glass, which learned potentials quenched from the melt and DFT then relaxed. One cell's values scatter about the glass's. The melts were cooled under a load, which was chosen to bring six trial glasses near their measured densities. So fast a quench leaves more disorder than a real glass has, and the composition may really crystallise or unmix. VASP then calculated the cells in r²SCAN+rVV10 at one k-point, without spin. A learned potential proposes how the ions follow a strain or a field, and directions in which it slides are pinned. That can leave one cell's modulus a fifth too high. The moduli are Voigt's averages, an upper bound. Neighbours are counted within 0.4 Å of the sum of their covalent radii but not across four-membered rings, and their means are over the atoms. The mean bond length averages each kind of bond's median. The formation energy is from the elements' crystals and molecules, with no correction. The electrons' responses are plain r²SCAN's. The spectrum is of independent electrons on a finer mesh, with the empty bands raised by HSE06's shift. Tauc's line is fitted where α is 100,000 to 400,000 per cm. The index is at 1550 nm, from that spectrum alone. The index leaves out the defects' absorption, below the Tauc gap or under 0.25 eV in r²SCAN. A nearly gapless cell's index can be a fifth from the others'.", "check_against_measurements": {"summary": "Against measurements on chalcogenide films and glasses, this method's mean error, and its root-mean-square error in a change, were: density 3% low and 4% (32 cases, and 1 with no value); Young's modulus 14% low and 20% (32 cases); index 7% high and 11% (18 cases); dielectric constant κ 4% high and 24% (8 cases, and 2 with no value); Tauc gap 22% low and 29% (27 cases). Over amorphous materials of all sorts, they were 1% high and 2% for 50 bond lengths, and 1% high and 13% for 53 coordination numbers. Between like materials the Tauc gap did no better than predicting no change. There were too few cases to judge dielectric constant κ. No formation energy or thermal conductivity was compared.", "properties": {"density": {"bar": "met", "least_change_taken_as_resolved": "10%"}, "Young's modulus": {"bar": "missed, with an error in a change of 20%, against a bar of 13% and 44% for predicting no change", "least_change_taken_as_resolved": "22%"}, "refractive index": {"bar": "missed, with an error in a change of 11%, against a bar of 3.5% and 22% for predicting no change", "least_change_taken_as_resolved": "13%"}, "mean bond length": {"bar": "missed, with an error in a change of 2.7% among films, against a bar of 2% and 22% for predicting no change", "least_change_taken_as_resolved": "4%"}, "mean coordination number": {"bar": "missed, with an error in a change of 13% (15% among films), against a bar of 10% and 69% for predicting no change", "least_change_taken_as_resolved": "17%"}}, "failed": {"Tauc gap, between like materials": "an error in a change of 29%, against a bar of 9% and 24% for predicting no change"}}, "atoms_in_the_cell": {"Sb": 60, "Te": 40}, "density_g_per_cm3": 5.967, "youngs_modulus_gpa": 21.404, "mean_coordination": 2.8, "mean_bond_length_angstrom": 2.9, "formation_energy_ev_per_atom": 0.054, "bulk_modulus_gpa": 17.31, "shear_modulus_gpa": 8.271, "failures": [], "structure_from_the_learned_potential": {"cubic_cell_side_angstrom": 14.851, "positions_angstrom": {"Sb": [[0.365, 0.551, 4.022], [7.327, 11.942, 12.895], [9.286, 8.898, 3.758], [2.652, 10.097, 10.987], [14.747, 10.545, 6.674], [11.183, 10.496, 8.407], [13.626, 13.194, 14.514], [5.819, 1.188, 8.898], [6.294, 6.496, 13.241], [5.922, 13.486, 10.211], [0.833, 7.221, 0.353], [1.433, 14.552, 8.229], [7.002, 6.236, 9.312], [12.273, 0.975, 9.543], [4.283, 2.817, 10.74], [0.185, 7.037, 9.278], [4.415, 11.407, 2.658], [4.615, 0.233, 13.095], [3.54, 0.986, 0.834], [8.853, 13.956, 14.412], [10.644, 4.182, 11.648], [0.805, 4.062, 1.657], [13.108, 9.965, 2.537], [6.031, 2.456, 0.925], [9.86, 6.341, 6.969], [1.764, 2.715, 14.186], [2.2, 8.531, 4.496], [1.471, 11.331, 2.935], [12.325, 8.348, 13.189], [13.523, 12.337, 8.594], [11.777, 5.94, 3.259], [13.315, 3.296, 11.004], [7.788, 1.435, 13.082], [9.177, 12.656, 4.928], [8.69, 9.938, 14.503], [13.203, 4.925, 8.605], [3.193, 12.709, 9.903], [1.262, 5.489, 11.492], [8.729, 0.253, 10.633], [10.989, 14.527, 3.642], [8.815, 2.682, 3.341], [11.588, 10.193, 5.111], [3.884, 11.656, 6.767], [3.145, 8.28, 1.755], [2.332, 2.681, 3.671], [0.843, 4.776, 5.104], [2.083, 13.919, 12.249], [6.95, 12.448, 7.675], [7.143, 14.661, 5.577], [1.483, 12.714, 5.475], [12.956, 8.747, 10.31], [9.353, 10.571, 10.756], [3.925, 4.284, 8.19], [4.163, 5.671, 2.472], [5.176, 12.727, 14.65], [13.304, 2.38, 2.123], [11.281, 14.589, 11.97], [6.867, 7.073, 2.314], [9.869, 2.589, 9.354], [0.831, 3.655, 7.737]], "Te": [[4.224, 6.779, 9.505], [6.68, 4.328, 7.248], [4.55, 13.755, 4.164], [12.286, 7.514, 6.08], [14.595, 9.718, 14.283], [2.262, 9.487, 7.905], [11.246, 11.084, 12.967], [14.027, 1.192, 13.998], [6.798, 9.685, 9.07], [4.405, 4.643, 14.521], [3.45, 6.182, 5.479], [11.073, 8.366, 1.323], [8.984, 5.414, 4.06], [14.302, 1.376, 6.741], [9.002, 8.116, 12.281], [8.006, 11.237, 2.745], [9.532, 1.607, 5.849], [2.715, 7.408, 12.908], [12.943, 13.307, 5.268], [5.922, 8.92, 0.281], [5.523, 9.637, 11.548], [1.535, 1.494, 10.487], [9.73, 13.086, 8.128], [8.223, 5.613, 0.305], [14.488, 7.463, 3.23], [11.579, 4.408, 0.875], [0.98, 13.717, 1.471], [14.556, 11.209, 10.978], [2.847, 11.277, 13.756], [3.737, 0.931, 6.983], [7.27, 14.461, 1.823], [4.952, 9.729, 4.945], [11.463, 12.599, 1.437], [12.727, 3.627, 4.717], [5.998, 2.923, 3.756], [7.058, 4.21, 11.365], [10.629, 1.995, 13.626], [8.068, 8.463, 6.431], [10.671, 6.708, 9.746], [13.887, 5.481, 13.225]]}}, "structure_relaxed_by_dft": {"cubic_cell_side_angstrom": 15.116, "positions_angstrom": {"Sb": [[0.701, 0.406, 4.507], [7.324, 12.042, 13.095], [9.51, 9.144, 3.848], [2.61, 10.298, 11.158], [15.017, 10.37, 7.069], [11.337, 10.592, 8.643], [14.216, 13.662, 14.853], [5.805, 1.217, 9.034], [6.369, 6.802, 13.554], [6.14, 13.755, 10.299], [0.97, 7.31, 0.243], [1.49, 14.725, 8.548], [7.169, 6.337, 9.398], [12.181, 1.275, 9.381], [4.453, 2.977, 10.917], [0.192, 7.024, 9.605], [4.281, 11.498, 2.677], [4.687, 0.148, 13.421], [3.772, 1.132, 0.852], [8.952, 14.157, 14.333], [10.899, 4.397, 11.855], [0.737, 4.177, 1.635], [13.324, 9.953, 2.56], [6.333, 2.528, 0.948], [10.057, 6.549, 7.226], [1.981, 2.9, 14.495], [1.992, 8.675, 4.4], [1.302, 11.51, 3.047], [12.543, 8.436, 13.451], [13.766, 12.351, 8.843], [11.867, 5.873, 3.357], [13.446, 3.369, 10.957], [7.923, 1.446, 13.151], [9.648, 13.037, 4.826], [8.9, 10.189, 14.763], [13.491, 5.03, 8.6], [3.337, 12.925, 10.202], [1.027, 5.361, 11.824], [8.83, 0.547, 10.582], [11.295, 14.974, 3.264], [9.011, 2.761, 3.608], [11.884, 10.208, 5.193], [3.949, 12.165, 6.546], [3.22, 8.437, 1.774], [2.136, 2.878, 3.741], [0.757, 4.899, 5.275], [2.174, 14.119, 12.555], [7.291, 12.745, 7.761], [7.49, 14.865, 5.628], [1.201, 12.586, 5.693], [13.182, 8.741, 10.549], [9.479, 10.671, 10.978], [4.004, 4.494, 8.392], [4.295, 5.861, 2.58], [5.183, 12.832, 14.884], [13.566, 2.422, 2.154], [11.384, 14.96, 11.768], [7.02, 7.232, 2.363], [9.863, 3.03, 9.498], [0.873, 3.708, 7.907]], "Te": [[4.447, 7.011, 9.655], [6.628, 4.458, 7.318], [4.539, 13.872, 4.184], [12.49, 7.536, 6.12], [14.833, 9.758, 14.555], [2.428, 9.763, 8.156], [11.401, 11.176, 13.279], [14.358, 1.328, 14.297], [7.006, 9.744, 9.331], [4.514, 4.834, 14.989], [3.224, 6.475, 5.684], [11.175, 8.382, 1.417], [9.103, 5.486, 4.295], [14.641, 1.39, 7.029], [9.132, 8.29, 12.648], [8.314, 11.529, 2.854], [9.706, 1.575, 6.1], [2.694, 7.346, 13.005], [13.29, 14.008, 5.002], [6.109, 9.047, 0.308], [5.535, 9.798, 11.726], [1.547, 1.309, 10.777], [10.036, 13.175, 8.402], [8.266, 5.724, 0.337], [14.688, 7.487, 3.192], [11.656, 4.189, 1.021], [1.187, 14.022, 1.663], [14.805, 11.36, 11.243], [2.921, 11.357, 14.03], [3.707, 0.852, 7.17], [7.531, 14.795, 1.552], [4.818, 9.934, 5.004], [11.851, 13.066, 1.219], [12.918, 3.58, 4.797], [6.157, 2.811, 3.776], [7.031, 4.336, 11.529], [10.776, 1.982, 13.618], [8.418, 8.774, 6.696], [10.903, 6.919, 10.01], [14.023, 5.497, 13.655]]}}, "run_times": ["melt and quench on a learned NEP in LAMMPS, and an anneal on PET-MAD-S 1.6, 6 runs (100 atoms): 1,214 to 1,377 s each on 4 vCPUs (AMD EPYC).", "r²SCAN+rVV10 relaxation in VASP, 6 runs (100 atoms): 715 to 1,562 s each on 16 vCPUs (AMD EPYC, Intel Xeon).", "r²SCAN response to a field in VASP, with no result, 3 runs: 63 to 84 s each on 16 vCPUs (AMD EPYC, Intel Xeon).", "r²SCAN+rVV10 elastic constants in VASP, 6 runs (100 atoms): 934 to 1,806 s each on 16 vCPUs (AMD EPYC, Intel Xeon).", "HSE06 levels in VASP, 4 runs (100 atoms): 177 to 224 s each on 16 vCPUs (AMD EPYC, Intel Xeon).", "r²SCAN optical spectrum in VASP, 4 runs (100 atoms): 425 to 748 s each on 16 vCPUs (AMD EPYC, Intel Xeon).", "r²SCAN response to a field in VASP (100 atoms): 3,913 s on 16 vCPUs (Intel Xeon)."]}